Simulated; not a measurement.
{"formula": "V3Ir5", "space_group": "Cmmm", "property": "plasma frequency and Fermi velocity", "method": {"name": "r²SCAN", "program": "The DFT code and BoltzTraP2 26.3.1", "known_error": "In our tests on 28 metals, its plasma frequencies missed the measured ones by 13% in the median and were mostly too high, most of all in the magnets Fe and FeSn, at 1.7 and 2.6 times the measured."}, "notes": ["BoltzTraP2 interpolated the bands from 2835 irreducible k-points. The sums over the Fermi surface are at 300 K, without spin–orbit coupling. The plasma frequency is Drude's, unscreened. All electrons are taken to have one mean free path λ, which isn't calculated. Correlations that make electrons heavier are left out.", "These are the figures of the magnetic order that is given, and can change much with that order.", "The remaining notes are on the crystal's structure and ground state.", "r²SCAN can give a metal moments that are too large, or that the real one lacks, and can choose the wrong order."], "caution": "The crystal's structure or ground state is in some doubt; see the notes after the results.", "values": {"plasma_frequency_eV": 3.91, "rms_fermi_velocity_1e5_m_per_s": 3.88, "resistivity_times_mean_free_path_1e-16_ohm_m2": 13.7, "lowest_plasma_frequency_eV": 3.5, "highest_plasma_frequency_eV": 4.6, "resistivity_times_mean_free_path_along_best_axis_1e-16_ohm_m2": 9.85, "resistivity_times_mean_free_path_along_worst_axis_1e-16_ohm_m2": 17.4}, "structure": {"cell": {"a": 7.45, "b": 7.731, "c": 3.835}, "sites": [["V", "2a", 0, 0, 0], ["V", "4j", 0, 0.262, 0.5], ["Ir", "2b", 0.5, 0, 0], ["Ir", "4e", 0.25, 0.25, 0], ["Ir", "4h", 0.2405, 0, 0.5]], "relaxed_in": "r²SCAN", "starting_structure": "a calculated one from the Alexandria database"}, "ground_state": {"method": "r²SCAN", "program": "dft", "energy_above_hull_meV_per_atom": 43, "magnetic_order": "antiferromagnetic", "kind_of_order_is_decided_in_this_method": false}, "notes_on_the_results": {"notes": ["The plasma frequency is 4.60 eV along c, 3.54 along b and 3.50 along a, with a root mean square of 3.91. On their own k-mesh, these sums have 0.54 states per eV and atom at the Fermi level.", "The resistivity times λ is 9.85 × 10⁻¹⁶ Ω m² along c, 16.9 along a and 17.4 along b, with a harmonic mean of 13.7.", "The remaining notes are on the crystal's structure and ground state.", "Another structure of this formula, one built by analogy with a form of V₃Rh₅, in space group Amm2, lies 16 meV per atom below the crystal.", "The magnetic order is undecided, since the lowest states are too close to rank with confidence."]}, "run_times": {"this_property": ["r²SCAN single point with band energies, 19 runs (16 atoms, 400 k-points, spin-polarised): from 27 s (bands at 212 k-points) to 1.9 min (bands at 355 k-points) on 16 vCPUs, summing to 14 min.", "BoltzTraP2, band interpolation and Boltzmann transport, 5 runs (16 atoms): from 6 s (34 bands, 166 irreducible k-points) to 65 s (34 bands, 2,835 irreducible k-points) on 4 vCPUs (Intel Xeon), summing to 1.7 min.", "Together these used 3.9 vCPU-hours."]}}